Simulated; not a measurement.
{"formula": "MoS2", "space_group": "R3m", "property": "a dopant's or impurity's charge states, levels and formation energy", "of": {"defect": "Hf on Mo's site"}, "series": ["Guests on Mo's site in MoS2 (R3m)", "Hf on Mo's site in different crystals"], "results": {"r²SCAN+rVV10": {"method": {"name": "r²SCAN+rVV10 supercell at one k-point, searched from several starting structures in PBEsol, corrected for its size, and set against HSE06's band edges, with the energies of the states that are stable or nearly so from a larger supercell of 96 atoms at four k-points", "program": "VASP 6.6.1 for the supercells and the alignment of the band edges, and our DFT code for the host's permittivities, gap in HSE06 and competing phases, with our own scripts for the search, the relaxations and the size correction", "known_error": "As it's run here, against 33 measured levels of 4d and 5d metals on a site (21 in Si or Ge), this method was 0.18 eV off on average, or 14% of the gap (35% at worst), and mostly too high, where guessing mid-gap is 26% off. Any that it didn't find in the gap (5) count as at its edge. That passed our mark. The tests of the method as it's run here weren't blind: the calculation, and our rules for which values count, were refined after results on those cases had been seen, though nothing was fitted to them. Formation energies were checked only for 8 interstitial 3d metals in Si, and were 0.43 eV (16%) from measured ones on average, and mostly too low.", "formation_energies": "They are VASP's, all raised by 0.01 eV, which is our DFT code's difference from it on single points at a charge of −2, each with its own elements. That is because VASP's PAW files here are lighter."}, "values": {"host_band_gap_in_HSE06_eV": 1.43, "stable_charges": [0, -1, -2], "further_charges_may_be_stable": true, "transition_levels": [{"charges": "0/-1", "above_valence_band_eV": null, "below_conduction_band_eV": null}, {"charges": "-1/-2", "above_valence_band_eV": 0.62, "below_conduction_band_eV": 0.81}], "formation_energy_with_fermi_level_at_valence_band_top_eV": {"0": null, "-1": 1.95, "-2": 2.56}, "formation_energy_with_fermi_level_in_mid_gap_eV": 1.13, "growth_for_these_energies": {"favours_the_defect": "most", "chemical_potentials_from_elements_at_0_K_eV": {"Hf": -2.44, "Mo": 0.0}, "in_equilibrium_with": ["solid HfS₂ from the Materials Project"]}, "unpaired_electrons": {"-1": 1, "-2": 0}, "capture_of_a_carrier": {"check_of_the_relaxation_energy": {"method": "r²SCAN+rVV10 in VASP, on its own structures, corrected for each cell's size", "in_the_first_supercell_at_one_k_point_eV": 0.03, "in_96_atoms_with_four_k_points_eV": 0.01}, "charge_before": -1, "captures": "electron", "zero_phonon_line_eV": 0.81, "relaxation_energy_eV": 0.03, "mean_phonon_energy_meV": null, "huang_rhys_factor": null, "classical_barrier_to_nonradiative_capture_eV": null, "emission_peak_if_radiative_eV": 0.78, "emission_width_at_300_K_eV": 0.09}}, "bader_charges": {"method": "Bader's partition of r²SCAN+rVV10's density in our DFT code, on VASP's structures and spins, in units of e. They are usually much smaller than formal charges.", "by_the_cell's_charge": {"−1": {"guest": 1.94, "atom_that_it_replaces": 1.33, "nearest_neighbours": [{"element": "S", "count": 6, "mean_charge": -0.8, "in_the_perfect_crystal": -0.66}]}, "−2": {"guest": 1.92, "atom_that_it_replaces": 1.33, "nearest_neighbours": [{"element": "S", "count": 6, "mean_charge": -0.82, "in_the_perfect_crystal": -0.66}]}}}, "second_code": {"method": "Our DFT code repeated the stable states in r²SCAN+rVV10 as single points on VASP's structures and spins, with its own PAW files and its own energies of the elements. It then searched each for a lower electronic state, with the spin free and the atoms held. The structures, the band edges, any change in a larger supercell and any hydrogen-like estimate are taken from the first calculation, so those aren't checked.", "levels_above_valence_band": {"(−1/−2)": {"VASP_eV": 0.62, "dft_eV": 0.6, "difference_as_percent_of_the_gap": -1.2}}, "formation_energy_from_the_elements_in_mid_gap": {"VASP_eV": -1.32, "dft_eV": -1.3, "difference_as_percent": 1.1}, "search_by_charge": {"−1": "It found no state more than 0.05 eV lower.", "−2": "It found no state more than 0.05 eV lower."}}, "g0w0": {"method": "Our DFT code ran G₀W₀ from r²SCAN, without spin–orbit coupling, on the host's own cell, with a k-mesh of 9×9×4, and on the defect's closed shells, with the supercell's 48 sites and one k-point. A closed shell's quasiparticle gives the level with the atoms held, and our own code corrects that for the cell's size, taking its charge as a point. It also adds the change that treating the layers as dielectric slabs makes to r²SCAN+rVV10's level in that cell. VASP's energy of the relaxation that follows is added where an electron leaves, and subtracted where one arrives. A level that takes several electrons at once is the mean of its steps. These levels weren't converged in the cell's size or checked against measurements, and a d or f level can depend strongly on the functional from which G₀W₀ starts.", "host's_gap_eV": 1.37, "levels": {"(−1/−2)": {"r²SCAN+rVV10's_level_as_percent_of_HSE06's_gap": 43, "G₀W₀'s_level_above_its_valence_band_eV": 0.58, "as_percent_of_its_gap": 42, "steps": [{"from_charge": -2, "to_charge": -1, "G₀W₀'s_level_with_the_atoms_held_eV": 0.47, "r²SCAN+rVV10's_relaxation_energy_eV": 0.02, "change_in_a_larger_supercell_eV": 0.09}]}}}}, "HSE06": {"method": {"name": "HSE06 supercell at one k-point, with the atoms relaxed from where r²SCAN+rVV10 left them after a search in PBEsol, and corrected for its size, with r²SCAN+rVV10's changes of energy in a larger supercell of 96 atoms at four k-points", "program": "Our DFT code, after the semilocal runs in VASP 6.6.1, with our own scripts for the search, the relaxations and the size correction", "known_error": "As it's run here, against 33 measured levels of 4d and 5d metals on a site (21 in Si or Ge), this method was 0.12 eV off on average, or 10% of the gap (32% at worst), and mostly too high, where guessing mid-gap is 26% off. Any that it didn't find in the gap (6) count as at its edge. That passed our mark. The tests of the method as it's run here weren't blind: the calculation, and our rules for which values count, were refined after results on those cases had been seen, though nothing was fitted to them."}, "values": {"host_band_gap_eV": 1.3, "stable_charges": [0, -1, -2], "further_charges_may_be_stable": true, "transition_levels": [{"charges": "0/-1", "above_valence_band_eV": null, "below_conduction_band_eV": null}, {"charges": "-1/-2", "above_valence_band_eV": 0.43, "below_conduction_band_eV": 0.87}], "capture_of_a_carrier": {"check_of_the_relaxation_energy": {"method": "r²SCAN+rVV10 in VASP, on its own structures, corrected for each cell's size", "in_the_first_supercell_at_one_k_point_eV": 0.03, "in_96_atoms_with_four_k_points_eV": 0.01}, "charge_before": -1, "captures": "electron", "zero_phonon_line_eV": 0.87, "relaxation_energy_eV": 0.03, "mean_phonon_energy_meV": null, "huang_rhys_factor": null, "classical_barrier_to_nonradiative_capture_eV": null, "emission_peak_if_radiative_eV": 0.84, "emission_width_at_300_K_eV": 0.09}}}, "DD-RSH-CAM": {"method": {"name": "DD-RSH-CAM supercell at one k-point, with the atoms relaxed from where r²SCAN+rVV10 left them after a search in PBEsol, and corrected for its size, with r²SCAN+rVV10's changes of energy in a larger supercell of 96 atoms at four k-points", "program": "Our DFT code, after the semilocal runs in VASP 6.6.1, with our own scripts for the search, the relaxations and the size correction", "known_error": "As it's run here, against 31 measured levels of 4d and 5d metals on a site (21 in Si or Ge), this method was 0.17 eV off on average, or 13% of the gap (32% at worst), and mostly too high, where guessing mid-gap is 25% off. Any that it didn't find in the gap (6) count as at its edge. That passed our mark. It gave no value for 2 more. The tests of the method as it's run here weren't blind: the calculation, and our rules for which values count, were refined after results on those cases had been seen, though nothing was fitted to them."}, "values": {"host_band_gap_eV": 1.32, "stable_charges": [0, -1, -2], "further_charges_may_be_stable": true, "transition_levels": [{"charges": "0/-1", "above_valence_band_eV": null, "below_conduction_band_eV": null}, {"charges": "-1/-2", "above_valence_band_eV": 0.46, "below_conduction_band_eV": 0.86}], "capture_of_a_carrier": {"check_of_the_relaxation_energy": {"method": "r²SCAN+rVV10 in VASP, on its own structures, corrected for each cell's size", "in_the_first_supercell_at_one_k_point_eV": 0.03, "in_96_atoms_with_four_k_points_eV": 0.01}, "charge_before": -1, "captures": "electron", "zero_phonon_line_eV": 0.86, "relaxation_energy_eV": 0.03, "mean_phonon_energy_meV": null, "huang_rhys_factor": null, "classical_barrier_to_nonradiative_capture_eV": null, "emission_peak_if_radiative_eV": 0.84, "emission_width_at_300_K_eV": 0.08}}}}, "agreement": "The functionals r²SCAN+rVV10, HSE06 and DD-RSH-CAM agree that this defect can turn negative (an acceptor level), and that it is stable at a charge of 0, −1 and −2. A level counts here however deep it is, and needn't dope the crystal. Further charges may be stable in each. The one level that can be compared is (−1/−2): r²SCAN+rVV10, HSE06 and DD-RSH-CAM put it 43%, 33% and 35% of the way up their gaps, and differ by 10% of the gap. Levels that aren't settled in r²SCAN+rVV10, HSE06 and DD-RSH-CAM are left out of this comparison, and may differ more. These results aren't independent: the hybrids start from r²SCAN+rVV10's structures and spins, or from each other's, and try no other charge, and r²SCAN+rVV10 takes HSE06's band edges.", "formation_energy_from_the_elements_in_mid_gap": {"about": "The guest comes from its element at 0 K, and any atom that it replaces returns to its own, so no compound limits their chemical potentials. The Fermi level is in the middle of HSE06's gap, and each method has its own lowest charge there. The elements have r²SCAN's structures and magnetic orders in each method, but for weak moments and moves worth under 0.05 eV, and any change that r²SCAN found in a larger supercell is added in each. Unless it's noted otherwise, the r²SCAN and rev-vdW-DF2 values are VASP's, shifted by our DFT code's difference from it on single points in r²SCAN. The HSE06 value comes from the same code and supercells as its levels, with no dispersion forces. The rev-vdW-DF2 value comes from single points in VASP on r²SCAN's structures and spins, at each charge within 0.5 eV of the lowest in r²SCAN. HSE06's and rev-vdW-DF2's formation energies haven't been checked against measurements. HSE06's value rests on elemental Hf and Mo, and a hybrid is poorly suited to a metal with partly filled d bands.", "r²SCAN+rVV10": {"program": "VASP, shifted towards our DFT code", "charge": -2, "energy_eV": -1.3}, "HSE06": {"program": "our DFT code", "charge": -2, "energy_eV": -1.36, "by_charge_with_fermi_level_at_valence_band_top_eV": {"−1": -0.48, "−2": -0.06}}, "rev-vdW-DF2": {"program": "VASP, shifted towards our DFT code", "charge": -2, "energy_eV": -1.16}, "agreement": {"on_the_sign": "they agree", "spread_eV": 0.2, "spread_as_percent_of_the_mean_size": 16}}, "explaining_quantities": {"about": "These are for the first supercell, and the charges that came out stable, except those whose energy is only an estimate. Each functional relaxes from the last one's structure, and stops once it's predicted to gain under 8 meV more (16 in r²SCAN, after its first step), so distances may be a few hundredths of an Å off its own minimum, or still the last one's. One k-point can split bonds that should be equal, by as much as 6% for a soft centre in a narrow gap, and so a splitting of that size doesn't show a real distortion. A guest's move off its site may be false too. Orbitals are Kohn–Sham ones at the supercell's one k-point, which misses the band edges, and count from that functional's own valence-band top with no correction for the cell's charge, so they aren't transition levels. The nearest atoms needn't all be bonded.", "host_band_edges_on_r²SCAN+rVV10's_structure_with_the_mean_potentials_aligned": {"r²SCAN+rVV10": {"valence_band_top_eV": 0.0, "conduction_band_bottom_eV": 1.03}, "HSE06": {"valence_band_top_eV": -0.29, "conduction_band_bottom_eV": 1.14}}, "host_static_permittivity_in_r²SCAN_principal_values": [5.9, 14.9, 14.9], "r²SCAN+rVV10": {"moments_and_shares": "within VASP's atomic spheres", "nearest_atoms_of_the_replaced_atom_Å": {"S": [2.4, 2.4, 2.4, 2.4, 2.4, 2.4]}, "by_charge": {"-1": {"no_atom_moved_in_this_functional": true, "nearest_atoms_Å": {"S": [2.49, 2.49, 2.49, 2.49, 2.5, 2.5]}, "guest_off_its_site_Å": 0.01, "largest_move_of_a_host_atom_Å": 0.11, "the_cell's_moment_μB": 1, "moment_on_the_guest_μB": 0.06, "highest_filled_orbital": {"eV": -0.34, "percent_on_the_guest": 6}, "lowest_empty_orbital": {"eV": -0.16, "percent_on_the_guest": 8}}, "-2": {"no_atom_moved_in_this_functional": true, "nearest_atoms_Å": {"S": [2.49, 2.49, 2.49, 2.5, 2.5, 2.5]}, "guest_off_its_site_Å": 0.0, "largest_move_of_a_host_atom_Å": 0.1, "the_cell's_moment_μB": 0, "highest_filled_orbital": {"eV": -0.23, "percent_on_the_guest": 8}, "lowest_empty_orbital": {"eV": 1.17, "percent_on_the_guest": 0}}}}, "HSE06": {"moments_and_shares": "Hirshfeld's and Voronoi's, in our DFT code", "nearest_atoms_of_the_replaced_atom_Å": {"S": [2.39, 2.39, 2.39, 2.39, 2.39, 2.39]}, "by_charge": {"-1": {"nearest_atoms_Å": {"S": [2.49, 2.49, 2.49, 2.49, 2.51, 2.51]}, "guest_off_its_site_Å": 0.02, "largest_move_of_a_host_atom_Å": 0.12, "the_cell's_moment_μB": 1, "moment_on_the_guest_μB": 0.08, "highest_filled_orbital": {"eV": -0.43, "percent_on_the_guest": 6}, "lowest_empty_orbital": {"eV": 0.12, "percent_on_the_guest": 8}}, "-2": {"nearest_atoms_Å": {"S": [2.49, 2.49, 2.49, 2.49, 2.49, 2.49]}, "guest_off_its_site_Å": 0.0, "largest_move_of_a_host_atom_Å": 0.11, "the_cell's_moment_μB": 0, "highest_filled_orbital": {"eV": -0.31, "percent_on_the_guest": 7}, "lowest_empty_orbital": {"eV": 1.62, "percent_on_the_guest": 0}}}}, "DD-RSH-CAM": {"moments_and_shares": "Hirshfeld's and Voronoi's, in our DFT code", "nearest_atoms_of_the_replaced_atom_Å": {"S": [2.39, 2.39, 2.39, 2.39, 2.39, 2.39]}, "by_charge": {"-1": {"nearest_atoms_Å": {"S": [2.49, 2.49, 2.49, 2.49, 2.51, 2.51]}, "guest_off_its_site_Å": 0.01, "largest_move_of_a_host_atom_Å": 0.13, "the_cell's_moment_μB": 1, "moment_on_the_guest_μB": 0.07, "highest_filled_orbital": {"eV": -0.42, "percent_on_the_guest": 6}, "lowest_empty_orbital": {"eV": 0.17, "percent_on_the_guest": 8}}, "-2": {"nearest_atoms_Å": {"S": [2.49, 2.49, 2.5, 2.5, 2.5, 2.5]}, "guest_off_its_site_Å": 0.0, "largest_move_of_a_host_atom_Å": 0.11, "the_cell's_moment_μB": 0, "highest_filled_orbital": {"eV": -0.3, "percent_on_the_guest": 7}, "lowest_empty_orbital": {"eV": 1.62, "percent_on_the_guest": 0}}}}}, "structure": {"host": {"relaxed_in": "r²SCAN+rVV10", "relaxed_by": "our DFT code", "cell": {"a": 3.175, "c": 18.585}, "sites": [["Mo", "3a", 0, 0, 0], ["S", "3a", 0, 0, 0.2497], ["S", "3a", 0, 0, 0.417]], "starting_structure": "a measured one from the Crystallography Open Database"}, "defect_in_r²SCAN+rVV10": {"supercell_vectors_Å": [[6.351, -3.667, -6.195], [0.0, 7.333, -6.195], [6.351, 3.667, 6.195]], "the_16_nearest_atoms_from_the_guest_by_charge_Å": {"-1": [["S", -1.67, -0.96, 1.58], ["S", 1.67, -0.96, -1.58], ["S", 1.67, -0.96, 1.58], ["S", -1.67, -0.96, -1.58], ["S", 0.0, 1.94, -1.57], ["S", 0.0, 1.94, 1.59], ["Mo", 1.62, -2.78, 0.0], ["Mo", -1.62, -2.78, 0.0], ["Mo", 3.22, -0.01, 0.01], ["Mo", 1.59, 2.8, 0.01], ["Mo", -1.59, 2.8, 0.01], ["Mo", -3.23, -0.01, 0.0], ["S", 0.0, -3.65, 1.55], ["S", 3.17, 1.84, -1.53], ["S", 0.0, -3.66, -1.54], ["S", -3.17, 1.84, -1.53]], "-2": [["S", 1.66, -0.96, -1.59], ["S", -1.66, -0.96, -1.59], ["S", -1.66, -0.96, 1.59], ["S", 1.67, -0.96, 1.59], ["S", 0.0, 1.92, -1.6], ["S", 0.0, 1.92, 1.59], ["Mo", 1.6, 2.79, 0.0], ["Mo", 3.22, -0.01, 0.0], ["Mo", -1.6, 2.79, 0.0], ["Mo", -3.22, -0.01, 0.0], ["Mo", -1.62, -2.78, 0.0], ["Mo", 1.62, -2.78, 0.0], ["S", 0.0, -3.66, 1.54], ["S", 3.17, 1.83, 1.54], ["S", -3.17, 1.83, 1.54], ["S", 0.0, -3.66, -1.55]]}}}, "notes": {"on all the methods": ["Charges from +2 to −2 were calculated, in a supercell of 48 atoms whose images lie 9.6 Å apart. There, at one mean-value k-point, away from Γ, VASP relaxed 43 defect structures with PBEsol, and then, with r²SCAN+rVV10, the best at each charge that the defect held. A relaxation stops, often at its first step in the second functional, once it is predicted to gain under 4 meV more in the first or 8 meV in the second (16 after its first step), and that gain is counted. One that runs out of steps may have up to 50 meV left. The size correction (after Kumagai and Oba) uses a static permittivity of 5.9 to 14.9 by axis. That correction takes the crystal as uniform, and served for the search's comparisons of sites, structures and spins in PBEsol and r²SCAN+rVV10, and for relaxation energies. For the formation energies and levels it was then replaced, in each functional and supercell, by a like correction for a Gaussian charge in a stack of dielectric slabs, one for each layer, with 0.7 Å of vacuum between them and the same overall permittivities. That includes a dipole across the nearest gap between layers, whose size was matched to the far atoms' potentials. None of the tests against measurements used the slabs. Of the structures in PBEsol, 20 began from random distortions, at charges of 0, −1 and −2. Where PBEsol left other forms near the best there, the lowest few were relaxed in r²SCAN+rVV10 too. That stage found no clearly lower state that is counted.", "An electron that might trap itself beside it wasn't sought.", "Only the nearest neighbours are listed, so longer bonds may be left out.", "Every value leaves out spin–orbit coupling, which in r²SCAN+rVV10 narrows the host's gap by 0.03 eV (3%). It is strong in the 5d shell of Hf, so any level or spin that involves that shell is less sure.", "The host was relaxed with its symmetry kept. On a coarser k-mesh that both codes took, VASP's gap with the supercell's PAW files differs from our DFT code's in HSE06 by +0.014 eV (+1.0%), and in DD-RSH-CAM by +0.005 eV (+0.4%).", "DD-RSH-CAM's share of exact exchange comes from the electronic permittivity in r²SCAN, and wasn't made self-consistent. Fitted to the screening in the random-phase approximation on r²SCAN's bands, its inverse range is 1.39 Å⁻¹.", "The search can still miss a lower structure. In 91 settled defects of a random sample, twelve further random starting structures at each charge that they held lowered the least energy at some Fermi level by over 0.1 eV in 11, in r²SCAN's first supercell. The median of those falls was 0.4 eV (17% of the gap), and the largest 1.9 eV. Counting unstable charges too, 27 of 424 states fell by over 0.1 eV. This record's values include no such further random structures.", "To scale any error here, 0.1 eV is 7% of this crystal's gap in HSE06. The tests and other runs of ours that the methods' notes cite mostly used earlier builds of the programs."], "on r²SCAN+rVV10": ["Aligned by the mean electrostatic potential, HSE06's valence-band top lies 0.29 eV below r²SCAN+rVV10's, and its conduction-band bottom 0.11 eV above r²SCAN+rVV10's, whose gap is 1.03 eV with the supercell's settings. Unless it is said below, a deep level stays put while those edges move, so its depth changes by that edge's shift.", "With r²SCAN+rVV10, VASP also relaxed the states that are stable or nearly so in a larger supercell, of 96 atoms whose images lie 12.7 Å apart, and corrected them likewise. That changed their energies by −0.02 eV at −1 and +0.08 eV at −2. In that cell they and the perfect crystal were last relaxed with four k-points in place of one, which by itself changed their energies by up to 0.03 eV. The results include those changes, while the structures and the relaxation that follows a capture are the first cell's. Any other charge takes the change of the nearest one that was repeated. Counting from the valence-band top, the first cell alone gave (0/−1) not settled; (−1/−2) at 0.53 eV.", "The level (0/−1) isn't given: a further hole may well be held like the one before it, but this method can't show how deeply. It isn't known whether the defect can turn positive.", "At a charge of −1, with one unpaired electron and 78% of the atoms' spin on six Mo and one Hf, it has 6 S at 2.50 Å, where Mo had 6 S at 2.40 Å. At a charge of −2, it has 6 S at 2.49 Å, where Mo had 6 S at 2.40 Å.", "At a charge of −1 the defect can capture an electron from the conduction-band bottom, which frees 0.81 eV. The atoms then move, by 0.5 amu^½ Å in mass-weighted distance, and give 0.03 eV to phonons, so the emission peaks at 0.78 eV. They relax too little within the cell for the phonons' energy to be told from noise, but by a classical estimate the band is 0.09 eV wide at half its height at 300 K. As it came, that energy is 35 meV, for a Huang–Rhys factor of 0.7, which is only for information. The two states' parabolas cross 6.1 eV up, which is the classical barrier to capture without light. Any error in HSE06's gap passes into these energies. This isn't the light of a transition within Hf's own d or f shells, which wasn't calculated. With so little relaxation the barrier can't be told from noise either. In our tests of an earlier version of this method in GaN, emission peaks were 0.15 to 0.9 eV too low, or 4 to 26% of its gap.", "Each layer's mean position in its plane was held, since in a supercell one defect can make whole layers slide, as it couldn't in a large crystal. Where Hf has a partly filled d or f shell, its levels are less sure, since r²SCAN misplaces such a shell.", "These further numbers aren't settled. By r²SCAN+rVV10's own states, at +2, +1, 0, −1 and −2, (0/−1) lies 0.34 eV inside the valence band. A carrier in a wide orbital is counted from its band edge there, and moves with it from r²SCAN to HSE06. The energy of so spread a hole depends on the cell. At its one k-point, the perfect crystal's highest filled level lies 0.52 eV below the valence-band top.", "These numbers aren't settled, and are only for information. With the Fermi level at the valence-band top, the formation energy came out at 1.86 eV or less at a charge of 0. A bound isn't a run's energy, but that of the next charge with a weakly bound carrier added.", "With the Fermi level at the valence-band top, the formation energy is 4.13 eV at a charge of +2 and 2.69 eV at +1. By these runs those charges are never stable, and in a larger cell the defect may not keep them.", "With the Fermi level less than 0.15 eV below the conduction-band bottom its energy is below zero, so it would form until it had pushed the Fermi level back.", "The chemical potentials rest on energies at 0 K in r²SCAN+rVV10, by our DFT code, of the elements, the host and any competing phases, each relaxed within its symmetry and searched for lower magnetic states in small cells. Those phases were picked from lists of known and predicted crystals by earlier calculations and learned potentials' estimates, so one may have been missed. Unmeasured cells that seem to be only the host with a little of the guest weren't counted.", "The formation energy depends only on the difference between the two chemical potentials, and other pairs may give the same."], "on HSE06": ["Our DFT code then relaxed the perfect cell and six of the defect's structures in HSE06, on the same lattice but without dispersion forces. The perfect cell's atoms moved by up to 0.02 Å, which gained 0.12 eV, and the defect's structures were given the same moves beforehand. The valence-band top and the gap of 1.30 eV are HSE06's by our DFT code for the crystal's own cell, whose atoms were relaxed likewise, but on a k-mesh and with its symmetry kept. That narrowed the gap by 0.13 eV.", "At each structure's end our DFT code searched for a lower electronic state, with the net spin free. The atoms were held in that search, so it can miss a state that is lower only once they have moved. At a charge of +2 the state that counts is that search's, with opposed moments and no net spin, and lies 0.04 eV below the state with no net spin from which the search began, which is part of its gain on relaxing. At a charge of +1 the state that counts is that search's, with one unpaired electron, and lies 0.13 eV below the state with three unpaired electrons from which the search began, which is part of its gain on relaxing.", "With r²SCAN+rVV10, VASP also relaxed the states that are stable or nearly so in a larger supercell, of 96 atoms whose images lie 12.7 Å apart, and corrected them likewise. That changed their energies by −0.02 eV at −1 and +0.08 eV at −2. In that cell they and the perfect crystal were last relaxed with four k-points in place of one, which by itself changed their energies by up to 0.03 eV. HSE06 wasn't run in that cell, and its energies at those charges are given the same changes. Any other charge takes the change of the nearest one that was repeated.", "As the Fermi level rises through the gap, the defect's charge goes from 0 to −1, then −2. (0/−1) isn't settled: at a charge of 0, a further hole may well be held like the one before it, but this method can't show by how much. (−1/−2) lies 0.43 eV above the valence-band top and 0.87 eV below the conduction-band bottom. It isn't known whether the defect can turn positive.", "Counting from the valence-band top, the study from r²SCAN+rVV10's energies, in HSE06's gap of 1.43 eV on r²SCAN's structure, has (0/−1) not settled; (−1/−2) at 0.62 eV.", "At a charge of −1, with one unpaired electron and 64% of the atoms' spin on four Mo and one Hf, it has 6 S at 2.49 Å, where Mo had 6 S at 2.39 Å. At a charge of −2, it has 6 S at 2.49 Å, where Mo had 6 S at 2.39 Å.", "The defect's own relaxation in HSE06 gained 0.07 eV at +2, 0.15 eV at +1, 0.01 eV at 0, 0.01 eV at −1 and 0.01 eV at −2.", "At a charge of −1 the defect can capture an electron from the conduction-band bottom, which frees 0.87 eV. The atoms then move, by 0.6 amu^½ Å in mass-weighted distance, and give 0.03 eV to phonons, so the emission peaks at 0.84 eV. They relax too little within the cell for the phonons' energy to be told from noise, but by a classical estimate the band is 0.09 eV wide at half its height at 300 K. As it came, that energy is 36 meV, for a Huang–Rhys factor of 0.8, which is only for information. The two states' parabolas cross 6.1 eV up, which is the classical barrier to capture without light. Any error in HSE06's gap passes into these energies. This isn't the light of a transition within Hf's own d or f shells, which wasn't calculated. With so little relaxation the barrier can't be told from noise either. This hybrid's light, as it's calculated here, wasn't checked against measurement.", "Each layer's mean position in its plane was held, since in a supercell one defect can make whole layers slide, as it couldn't in a large crystal. Where Hf has a partly filled d or f shell, its levels are less sure, since its starting structures and spins come from semilocal functionals, and a hybrid too can misplace such a shell.", "These further numbers aren't settled. By HSE06's own states, at +2, +1, 0, −1 and −2, (0/−1) lies 0.10 eV inside the valence band."], "on DD-RSH-CAM": ["Our DFT code then relaxed the perfect cell and six of the defect's structures in DD-RSH-CAM, on the same lattice but without dispersion forces. The perfect cell's atoms moved by up to 0.02 Å, which gained 0.13 eV, and the defect's structures were given the same moves beforehand. The valence-band top and the gap of 1.32 eV are DD-RSH-CAM's by our DFT code for the crystal's own cell, whose atoms were relaxed likewise, but on a k-mesh and with its symmetry kept. That narrowed the gap by 0.13 eV. DD-RSH-CAM's share of exact exchange falls from 100% at short range to 8% at long range, which is the inverse of the crystal's electronic permittivity, and is half way between at 0.3 Å. Where a band edge is made of d levels whose shell isn't full, DD-RSH-CAM's gap can be far too wide: by 1 to 3 eV in the monoxides from MnO to NiO (Liu et al., 2020, J. Phys.: Condens. Matter 32, 015502). In our tests it is 0.7 eV too wide in TiO₂, whose shell is empty, and in LiCoO₂, whose cobalt has no moment, it is 6.5 eV where HSE06 gives 4.2.", "At each structure's end our DFT code searched for a lower electronic state, with the net spin free. The atoms were held in that search, so it can miss a state that is lower only once they have moved. At a charge of +1 it found a state 0.11 eV lower, with a net moment of 1.0 μB, which isn't counted, since a carrier is in a band or a wide orbital there, which gains too much by exchange with itself in so small a cell.", "With r²SCAN+rVV10, VASP also relaxed the states that are stable or nearly so in a larger supercell, of 96 atoms whose images lie 12.7 Å apart, and corrected them likewise. That changed their energies by −0.02 eV at −1 and +0.08 eV at −2. In that cell they and the perfect crystal were last relaxed with four k-points in place of one, which by itself changed their energies by up to 0.03 eV. DD-RSH-CAM wasn't run in that cell, and its energies at those charges are given the same changes. Any other charge takes the change of the nearest one that was repeated.", "As the Fermi level rises through the gap, the defect's charge goes from 0 to −1, then −2. (0/−1) isn't settled: at a charge of 0, a further hole may well be held like the one before it, but this method can't show by how much. (−1/−2) lies 0.46 eV above the valence-band top and 0.86 eV below the conduction-band bottom. It isn't known whether the defect can turn positive.", "Counting from the valence-band top, the study from r²SCAN+rVV10's energies, in HSE06's gap of 1.4 eV, has (0/−1) not settled; (−1/−2) at 0.62 eV. That puts (−1/−2) 0.81 eV below HSE06's conduction-band bottom.", "At a charge of −1, with one unpaired electron and 57% of the atoms' spin on four Mo, it has 6 S at 2.50 Å, where Mo had 6 S at 2.39 Å. At a charge of −2, it has 6 S at 2.50 Å, where Mo had 6 S at 2.39 Å.", "The defect's own relaxation in DD-RSH-CAM gained 0.03 eV at +2, 0.03 eV at +1, 0.01 eV at 0, 0.01 eV at −1 and 0.01 eV at −2.", "At a charge of −1 the defect can capture an electron from the conduction-band bottom, which frees 0.86 eV. The atoms then move, by 0.6 amu^½ Å in mass-weighted distance, and give 0.03 eV to phonons, so the emission peaks at 0.84 eV. They relax too little within the cell for the phonons' energy to be told from noise, but by a classical estimate the band is 0.08 eV wide at half its height at 300 K. As it came, that energy is 36 meV, for a Huang–Rhys factor of 0.7, which is only for information. The two states' parabolas cross 7.0 eV up, which is the classical barrier to capture without light. Any error in DD-RSH-CAM's gap passes into these energies. This isn't the light of a transition within Hf's own d or f shells, which wasn't calculated. With so little relaxation the barrier can't be told from noise either. This hybrid's light, as it's calculated here, wasn't checked against measurement.", "Each layer's mean position in its plane was held, since in a supercell one defect can make whole layers slide, as it couldn't in a large crystal. Where Hf has a partly filled d or f shell, its levels are less sure, since its starting structures and spins come from semilocal functionals, and a hybrid too can misplace such a shell.", "These further numbers aren't settled. By DD-RSH-CAM's own states, at +2, +1, 0, −1 and −2, (0/−1) lies 0.05 eV inside the valence band."]}, "run_times": ["HSE06 single point, with a search for lower states, in our DFT code, 2 runs (48 atoms): 53 to 139 s each on 8 vCPUs (AMD EPYC).", "HSE06 relaxation, with a search for lower states, in our DFT code, 7 runs (48 atoms): 68 to 2,825 s each on 8 vCPUs (AMD EPYC, Intel Xeon).", "HSE06 band edges of the host in our DFT code (3 atoms): 7 s on 16 vCPUs (AMD EPYC).", "HSE06 relaxation of the host's own cell in our DFT code (3 atoms): 12 s on 8 vCPUs (AMD EPYC).", "HSE06 band edges of the host in our DFT code (3 atoms): 26 s on 8 vCPUs (Intel Xeon).", "DD-RSH-CAM single point, with a search for lower states, in our DFT code, 2 runs (48 atoms): 49 to 165 s each on 8 vCPUs (AMD EPYC).", "DD-RSH-CAM relaxation, with a search for lower states, in our DFT code, 7 runs (48 atoms): 103 to 2,318 s each on 8 vCPUs (AMD EPYC, Intel Xeon).", "DD-RSH-CAM band edges of the host in our DFT code (3 atoms): 7 s on 16 vCPUs (AMD EPYC).", "DD-RSH-CAM relaxation of the host's own cell in our DFT code (3 atoms): 15 s on 8 vCPUs (Intel Xeon).", "DD-RSH-CAM band edges of the host in our DFT code (3 atoms): 17 s on 8 vCPUs (Intel Xeon).", "HSE06 single point of a reference in our DFT code, 2 runs (1 to 2 atoms): 11 to 21 s each on 8 vCPUs (AMD EPYC).", "r²SCAN+rVV10 single point, with a search for lower states, in our DFT code, 3 runs (48 atoms): 62 to 136 s each on 8 vCPUs (AMD EPYC).", "r²SCAN+rVV10 single point of a reference in our DFT code, 2 runs (1 to 2 atoms): 4 to 7 s each on 8 vCPUs (AMD EPYC).", "G₀W₀ of the host in our DFT code (3 atoms): 116 s on 16 vCPUs (Intel Xeon).", "G₀W₀ of a doped supercell in our DFT code (48 atoms): 37 s on 16 vCPUs (AMD EPYC)."]}